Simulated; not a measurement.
{"series": "Responses to fields and strains: ZnO with n Mg on cation sites, in a cell of 48 formula units, with the dopants filling whole columns along c, stress-free", "what_changes": "the number n", "about": "These values are gathered from the members' own records, and the series may have further members that aren't given here. A pair of members is compared in the methods that have both. The methods disagree on it if two put it in opposite orders, each by more than any stated margin, and it's otherwise too close to tell if one is within that margin. Signs are counted likewise. A percentage is null where the mean size is within the margin. Agreement between methods doesn't show that they're right.", "quantities": [{"quantity": "the wurtzite phase's static permittivity along c", "methods_and_checks": ["DFT, for one domain at 0 K, from structures that the learned potential PET-MAD proposed. Each functional has its own relaxations. Against measurements, the static permittivity of stress-free cells in r²SCAN+rVV10 had errors of +12 to +18% (2 values) in ZnO and its alloys."], "members": [{"member": "n = 0 (Zn48O48)", "r²SCAN+rVV10": 9.52, "r²SCAN": 9.65, "PBEsol": 10.86, "LDA": 10.11, "HSE06": 9.04}, {"member": "n = 12 (Zn36Mg12O48)", "r²SCAN+rVV10": 8.46, "r²SCAN": 8.57, "PBEsol": 9.34, "LDA": 8.77, "HSE06": 8.25}, {"member": "n = 24 (Zn24Mg24O48)", "r²SCAN+rVV10": 7.67, "r²SCAN": 7.74, "PBEsol": 8.32, "LDA": 7.88, "HSE06": 7.57}], "agreement": {"margin": 0.05, "all methods": {"on_each_member's_sign": {"agree": 3, "disagree": 0}, "on_each_pair's_order": {"agree": 3, "disagree": 0}}, "r²SCAN against r²SCAN+rVV10": {"on_each_member's_sign": {"agree": 3, "disagree": 0}, "on_each_pair's_order": {"agree": 3, "disagree": 0}, "mean_difference": 0.103, "mean_absolute_difference_as_percent_of_the_mean_size": 1.2, "mean_absolute_difference_in_changes_between_members_as_percent_of_their_mean_size": 3.2}, "PBEsol against r²SCAN+rVV10": {"on_each_member's_sign": {"agree": 3, "disagree": 0}, "on_each_pair's_order": {"agree": 3, "disagree": 0}, "mean_difference": 0.957, "mean_absolute_difference_as_percent_of_the_mean_size": 11.2, "mean_absolute_difference_in_changes_between_members_as_percent_of_their_mean_size": 37.3}, "LDA against r²SCAN+rVV10": {"on_each_member's_sign": {"agree": 3, "disagree": 0}, "on_each_pair's_order": {"agree": 3, "disagree": 0}, "mean_difference": 0.37, "mean_absolute_difference_as_percent_of_the_mean_size": 4.3, "mean_absolute_difference_in_changes_between_members_as_percent_of_their_mean_size": 20.5}, "HSE06 against r²SCAN+rVV10": {"on_each_member's_sign": {"agree": 3, "disagree": 0}, "on_each_pair's_order": {"agree": 3, "disagree": 0}, "mean_difference": -0.263, "mean_absolute_difference_as_percent_of_the_mean_size": 3.1, "mean_absolute_difference_in_changes_between_members_as_percent_of_their_mean_size": 20.5}}}, {"quantity": "the wurtzite phase's e33, in C/m²", "methods_and_checks": ["DFT, for one domain at 0 K, from structures that the learned potential PET-MAD proposed. Each functional has its own relaxations. Against measurements, the constants e of stress-free cells in r²SCAN+rVV10 had errors of +9 to +43% (3 values) in ZnO and its alloys."], "members": [{"member": "n = 0 (Zn48O48)", "r²SCAN+rVV10": 1.33, "r²SCAN": 1.26, "PBEsol": 1.25, "LDA": 1.32, "HSE06": 1.16}, {"member": "n = 12 (Zn36Mg12O48)", "r²SCAN+rVV10": 1.39, "r²SCAN": 1.34, "PBEsol": 1.32, "LDA": 1.39, "HSE06": 1.26}, {"member": "n = 24 (Zn24Mg24O48)", "r²SCAN+rVV10": 1.51, "r²SCAN": 1.45, "PBEsol": 1.45, "LDA": 1.52, "HSE06": 1.38}], "agreement": {"margin": 0.015, "all methods": {"on_each_member's_sign": {"agree": 3, "disagree": 0}, "on_each_pair's_order": {"agree": 3, "disagree": 0}}, "r²SCAN against r²SCAN+rVV10": {"on_each_member's_sign": {"agree": 3, "disagree": 0}, "on_each_pair's_order": {"agree": 3, "disagree": 0}, "mean_difference": -0.06, "mean_absolute_difference_as_percent_of_the_mean_size": 4.3, "mean_absolute_difference_in_changes_between_members_as_percent_of_their_mean_size": 11.1}, "PBEsol against r²SCAN+rVV10": {"on_each_member's_sign": {"agree": 3, "disagree": 0}, "on_each_pair's_order": {"agree": 3, "disagree": 0}, "mean_difference": -0.07, "mean_absolute_difference_as_percent_of_the_mean_size": 5.0, "mean_absolute_difference_in_changes_between_members_as_percent_of_their_mean_size": 11.1}, "LDA against r²SCAN+rVV10": {"on_each_member's_sign": {"agree": 3, "disagree": 0}, "on_each_pair's_order": {"agree": 3, "disagree": 0}, "mean_difference": 0.0, "mean_absolute_difference_as_percent_of_the_mean_size": 0.5, "mean_absolute_difference_in_changes_between_members_as_percent_of_their_mean_size": 11.1}, "HSE06 against r²SCAN+rVV10": {"on_each_member's_sign": {"agree": 3, "disagree": 0}, "on_each_pair's_order": {"agree": 3, "disagree": 0}, "mean_difference": -0.143, "mean_absolute_difference_as_percent_of_the_mean_size": 10.2, "mean_absolute_difference_in_changes_between_members_as_percent_of_their_mean_size": 22.2}}}, {"quantity": "the wurtzite phase's d33 with its plane clamped, in pm/V", "methods_and_checks": ["DFT, for one domain at 0 K, from structures that the learned potential PET-MAD proposed. Each functional has its own relaxations. Against measurements, the constants d of stress-free cells in r²SCAN+rVV10 had errors of +71 to +122% (2 values) in ZnO and its alloys."], "members": [{"member": "n = 0 (Zn48O48)", "r²SCAN+rVV10": 5.95, "r²SCAN": 5.71, "PBEsol": 5.75, "LDA": 5.51, "HSE06": 5.3}, {"member": "n = 12 (Zn36Mg12O48)", "r²SCAN+rVV10": 6.79, "r²SCAN": 6.54, "PBEsol": 6.67, "LDA": 6.44, "HSE06": 6.15}, {"member": "n = 24 (Zn24Mg24O48)", "r²SCAN+rVV10": 8.2, "r²SCAN": 7.82, "PBEsol": 8.18, "LDA": 8.0, "HSE06": 7.4}], "agreement": {"margin": 0.05, "all methods": {"on_each_member's_sign": {"agree": 3, "disagree": 0}, "on_each_pair's_order": {"agree": 3, "disagree": 0}}, "r²SCAN against r²SCAN+rVV10": {"on_each_member's_sign": {"agree": 3, "disagree": 0}, "on_each_pair's_order": {"agree": 3, "disagree": 0}, "mean_difference": -0.29, "mean_absolute_difference_as_percent_of_the_mean_size": 4.2, "mean_absolute_difference_in_changes_between_members_as_percent_of_their_mean_size": 6.2}, "PBEsol against r²SCAN+rVV10": {"on_each_member's_sign": {"agree": 3, "disagree": 0}, "on_each_pair's_order": {"agree": 3, "disagree": 0}, "mean_difference": -0.113, "mean_absolute_difference_as_percent_of_the_mean_size": 1.6, "mean_absolute_difference_in_changes_between_members_as_percent_of_their_mean_size": 8.0}, "LDA against r²SCAN+rVV10": {"on_each_member's_sign": {"agree": 3, "disagree": 0}, "on_each_pair's_order": {"agree": 3, "disagree": 0}, "mean_difference": -0.33, "mean_absolute_difference_as_percent_of_the_mean_size": 4.7, "mean_absolute_difference_in_changes_between_members_as_percent_of_their_mean_size": 10.7}, "HSE06 against r²SCAN+rVV10": {"on_each_member's_sign": {"agree": 3, "disagree": 0}, "on_each_pair's_order": {"agree": 3, "disagree": 0}, "mean_difference": -0.697, "mean_absolute_difference_as_percent_of_the_mean_size": 10.0, "mean_absolute_difference_in_changes_between_members_as_percent_of_their_mean_size": 7.1}}}, {"quantity": "the wurtzite phase's thickness coupling kt², in %", "methods_and_checks": ["DFT, for one domain at 0 K, from structures that the learned potential PET-MAD proposed. Each functional has its own relaxations. This quantity wasn't checked against measurements in ZnO."], "members": [{"member": "n = 0 (Zn48O48)", "r²SCAN+rVV10": 8.6, "r²SCAN": 7.8, "PBEsol": 6.9, "LDA": 7.5, "HSE06": 7.1}, {"member": "n = 12 (Zn36Mg12O48)", "r²SCAN+rVV10": 11.2, "r²SCAN": 10.3, "PBEsol": 9.6, "LDA": 10.3, "HSE06": 9.6}, {"member": "n = 24 (Zn24Mg24O48)", "r²SCAN+rVV10": 15.4, "r²SCAN": 14.2, "PBEsol": 13.8, "LDA": 14.9, "HSE06": 13.2}], "agreement": {"margin": 0.15, "all methods": {"on_each_member's_sign": {"agree": 3, "disagree": 0}, "on_each_pair's_order": {"agree": 3, "disagree": 0}}, "r²SCAN against r²SCAN+rVV10": {"on_each_member's_sign": {"agree": 3, "disagree": 0}, "on_each_pair's_order": {"agree": 3, "disagree": 0}, "mean_difference": -0.967, "mean_absolute_difference_as_percent_of_the_mean_size": 8.2, "mean_absolute_difference_in_changes_between_members_as_percent_of_their_mean_size": 5.9}, "PBEsol against r²SCAN+rVV10": {"on_each_member's_sign": {"agree": 3, "disagree": 0}, "on_each_pair's_order": {"agree": 3, "disagree": 0}, "mean_difference": -1.63, "mean_absolute_difference_as_percent_of_the_mean_size": 13.9, "mean_absolute_difference_in_changes_between_members_as_percent_of_their_mean_size": 1.5}, "LDA against r²SCAN+rVV10": {"on_each_member's_sign": {"agree": 3, "disagree": 0}, "on_each_pair's_order": {"agree": 3, "disagree": 0}, "mean_difference": -0.833, "mean_absolute_difference_as_percent_of_the_mean_size": 7.1, "mean_absolute_difference_in_changes_between_members_as_percent_of_their_mean_size": 8.8}, "HSE06 against r²SCAN+rVV10": {"on_each_member's_sign": {"agree": 3, "disagree": 0}, "on_each_pair's_order": {"agree": 3, "disagree": 0}, "mean_difference": -1.77, "mean_absolute_difference_as_percent_of_the_mean_size": 15.1, "mean_absolute_difference_in_changes_between_members_as_percent_of_their_mean_size": 10.3}}}, {"quantity": "the wurtzite phase's C33, in GPa", "methods_and_checks": ["DFT, for one domain at 0 K, from structures that the learned potential PET-MAD proposed. Each functional has its own relaxations. Against measurements, the stiffness of stress-free cells in r²SCAN+rVV10 had errors of −19 to +14% (5 values) in ZnO and its alloys."], "members": [{"member": "n = 0 (Zn48O48)", "r²SCAN+rVV10": 223.0, "r²SCAN": 221.0, "PBEsol": 217.0, "LDA": 239.0, "HSE06": 219.0}, {"member": "n = 12 (Zn36Mg12O48)", "r²SCAN+rVV10": 205.0, "r²SCAN": 204.0, "PBEsol": 198.0, "LDA": 216.0, "HSE06": 204.0}, {"member": "n = 24 (Zn24Mg24O48)", "r²SCAN+rVV10": 184.0, "r²SCAN": 185.0, "PBEsol": 177.0, "LDA": 190.0, "HSE06": 187.0}], "agreement": {"margin": 1.5, "all methods": {"on_each_member's_sign": {"agree": 3, "disagree": 0}, "on_each_pair's_order": {"agree": 3, "disagree": 0}}, "r²SCAN against r²SCAN+rVV10": {"on_each_member's_sign": {"agree": 3, "disagree": 0}, "on_each_pair's_order": {"agree": 3, "disagree": 0}, "mean_difference": -0.667, "mean_absolute_difference_as_percent_of_the_mean_size": 0.7, "mean_absolute_difference_in_changes_between_members_as_percent_of_their_mean_size": 7.7}, "PBEsol against r²SCAN+rVV10": {"on_each_member's_sign": {"agree": 3, "disagree": 0}, "on_each_pair's_order": {"agree": 3, "disagree": 0}, "mean_difference": -6.67, "mean_absolute_difference_as_percent_of_the_mean_size": 3.3, "mean_absolute_difference_in_changes_between_members_as_percent_of_their_mean_size": 2.6}, "LDA against r²SCAN+rVV10": {"on_each_member's_sign": {"agree": 3, "disagree": 0}, "on_each_pair's_order": {"agree": 3, "disagree": 0}, "mean_difference": 11.0, "mean_absolute_difference_as_percent_of_the_mean_size": 5.4, "mean_absolute_difference_in_changes_between_members_as_percent_of_their_mean_size": 25.6}, "HSE06 against r²SCAN+rVV10": {"on_each_member's_sign": {"agree": 3, "disagree": 0}, "on_each_pair's_order": {"agree": 3, "disagree": 0}, "mean_difference": -0.667, "mean_absolute_difference_as_percent_of_the_mean_size": 1.3, "mean_absolute_difference_in_changes_between_members_as_percent_of_their_mean_size": 17.9}}}]}